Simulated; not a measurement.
{"formula": "NaTl2V3F12", "space_group": "R-3m", "property": "refractive index and optical absorption", "method": {"name": "r²SCAN+U by independent particles, moved to HSE06's gap, without excitons, local fields, phonons or spin–orbit coupling", "program": "dft", "known_error": "We have no test on magnets, and in our tests on 54 other crystals with direct gaps over 1.2 eV, it missed the refractive index measured below the gap by 3% on average."}, "notes": ["The onsets share the error of HSE06's gap. In our tests on 44 magnetic insulators of 3d metals, HSE06 missed the measured gap, mostly an edge of absorption, by 0.7 eV on average, and was usually too wide.", "Coordinates of k are in the reciprocal axes of the conventional cell.", "The remaining notes are on the crystal's structure and ground state.", "In our tests on five chlorides and bromides, the gap in r²SCAN with a U was up to 1.5 eV too narrow. We have tested no fluoride, whose gap may be several eV too narrow.", "r²SCAN+U can choose the wrong magnetic order, or give one to a crystal that really has none."], "caution": "Some of these results are doubtful; see the notes after them.", "structure": {"cell": {"a": 7.484, "c": 17.331}, "sites": [["Na", "3a", 0, 0, 0], ["Tl", "6c", 0, 0, 0.3694], ["V", "9d", 0.5, 0, 0.5], ["F", "18h", 0.1268, 0.8732, 0.1647], ["F", "18h", 0.1684, 0.8316, 0.9426]], "relaxed_in": "r²SCAN+U (U = 1 eV on V)", "starting_structure": "a calculated one from the Alexandria database"}, "values": {"refractive_index_at_long_wavelengths": 1.6, "electronic_permittivity": 2.54, "refractive_index_at_589_nm": 1.62, "refractive_index_at_589_nm_by_polarisation": {"across c": 1.6, "along c": 1.64}, "birefringence_at_long_wavelengths": 0.039, "birefringence_at_589_nm": 0.036, "abbe_number": 36, "onset_of_direct_absorption_at_1_per_μm_eV": 3.46, "onset_above_band_gap_eV": 0.44, "onset_of_direct_absorption_at_10_per_μm_eV": 6.97, "direct_absorption_at_589_nm_per_μm": 0, "efficiency_of_an_ideal_solar_cell_0.5_μm_thick_by_direct_absorption_percent": 1.2}, "ground_state": {"method": "r²SCAN+U", "program": "dft", "energy_above_hull_meV_per_atom": 15, "magnetic_order": "ferromagnetic", "kind_of_order_is_decided_in_this_method": false}, "notes_on_the_results": {"notes": ["Every transition is moved up by 1.81 eV, which makes the least direct gap 3.02 eV, as in HSE06. That is also its band gap.", "The transition across r²SCAN+U's least direct gap, at the zone-boundary point k = (0, 0, 1.5), is forbidden or nearly so: its Kane energy 2|p|²/m is under 0.01 eV. No transition at that point up to 3.0 eV higher has a mean Kane energy of 1 eV.", "Direct absorption that is under 1 per μm, but can still matter in a thick piece, begins at the least direct gap of 3.02 eV.", "Some polarisation reaches 1 per μm at 3.45 eV, but from 3.94 to 5.30 eV none does, and only at 5.35 eV do they all. By axis, it is first reached at 3.45 eV across c and 5.31 eV along c. In between, the strongest absorption falls back to 0.00 per μm, at 4.55 eV.", "Up to 10 eV, the mean ε₂, smoothed by 0.1 eV, has peaks of 0.31 at 3.6 eV, 0.48 at 6.3 eV, 0.91 at 7.5 eV and 3.2 at 8.4 eV.", "Sunlight (AM1.5G) offers 1.7 mA/cm² above the band gap of 3.02 eV, of which a film 500 nm thick on a mirror, with no reflection at its front, absorbs 0.5. With only the radiative loss of a perfect absorber with that gap, a film's efficiency would be 1.2%. That is as uncertain as the absorption near the edge.", "The shift exceeds the gap that it corrects, so the strength of the absorption near the edge is uncertain. Where that absorption is strong, the index is uncertain too, even at long wavelengths. In a magnet one shift for all transitions is crude, and those within an ion's own shell, which colour many such crystals, are missing. If p, d or f levels of Tl form a band edge, spin–orbit coupling mixes them, which can brighten a weak or forbidden transition, though not one that parity forbids, and can shrink the spread between polarisations.", "A weaker band lies below the main absorption, and the onset at 1 per μm may be either's.", "The remaining notes are on the crystal's structure and ground state.", "The magnetic order is undecided, since the lowest states are too close to rank with confidence."]}, "run_times": {"this_property": ["HSE06 single point with band energies (18 atoms, 3×3×3 k-mesh, bands at 3 k-points, spin-polarised): 47 s on 16 vCPUs (Intel Xeon).", "r²SCAN+U single point with independent-particle optics (18 atoms, 196 k-points, 98-point k-mesh for the optics, 156 bands, k·p interpolation between the k-points, spin-polarised): 41 s on 16 vCPUs (Intel Xeon).", "r²SCAN+U single point with independent-particle optics (18 atoms, 196 k-points, 1 k-point for the optics, 39 empty bands, spin-polarised): 16 s on 16 vCPUs (AMD EPYC).", "Together these used 28 vCPU-minutes."]}}